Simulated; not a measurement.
{"series": "Selective deposition: a molecule's loss from a layer of each inhibitor on amorphous HfO₂ with 6.7 OH per nm², by heat", "what_changes": "the inhibitor", "about": "These values are gathered from the members' own records, and the series may have further members that aren't given here. A pair of members is compared in the methods that have both. The methods disagree on it if two put it in opposite orders, each by more than any stated margin, and it's otherwise too close to tell if one is within that margin. Signs are counted likewise. A percentage is null where the mean size is within the margin. Agreement between methods doesn't show that they're right.", "quantities": [{"quantity": "the energy of the fastest reaction's top, from the reactants, in eV", "methods_and_checks": ["Each member is the first loss from one small, full layer, of a molecule from its better-held half (or of the nearest pairs, for a disulfide). A molecule's going back as it came is left out of the losses by heat. Which sorts were searched depends on what lies near those molecules, such as a proton of the face's, so a difference between members may be their packings' doing. A lower path, or another reaction altogether, may exist. Plane-wave PAW DFT on slabs in the DFT code. Learned potentials proposed the structures, r²SCAN+rVV10 converged them, and any other method is a single point on those. Energies have no zero-point terms. The fastest of the searched reactions is taken for each member, by transition-state theory at 250 °C and 10 Pa, so its sort can change along the series. No rate can exceed the gas's collisions with a site. A star marks what is bound to the surface, and an amorphous face is one small patch, whose sites may not be typical. A product can fall back until its by-product leaves, or until a further step uses it up, which is assumed to take a second. An H atom that splits off an arriving molecule on a metal is assumed not to return. This method's transition states missed our check against measurements: r²SCAN+rVV10 put 18 of 19, mostly of small molecules on silicon and metals, lower against the gas than experiments do, and was off by 0.38 eV on average (76% of their mean size, or 3.7 decades in a rate at 250 °C), and rev-vdW-DF2 by 0.30 eV (59%). A second check judged r²SCAN+rVV10's mean errors by pass marks that we fixed beforehand. Its measurements are mostly of small molecules, and its desorptions mostly of weakly bound ones, near 200 K. The 55 free-energy barriers to desorption from metals were 22% off, mostly too high, which passes, but is no better than guessing one value for all (rev-vdW-DF2 was 30% off, mostly too low, and misses). Without Au and Ag r²SCAN+rVV10's error is 32%, which would miss. The 31 on bare oxides and graphite were 18% off, which passes (rev-vdW-DF2 was 29% off, and misses). The 20 prefactors of desorption were 1.5 decades off, mostly too high, which only just passes, but is no better than guessing one value for all. The 16 free-energy barriers to a first reaction on metals were 26% off, mostly too low, which misses (rev-vdW-DF2 was 26% off, mostly too low, and misses). The 14 free-energy barriers to a layer's decomposition on metals were 51% off, mostly too high, which misses, and is no better than guessing one value for all (rev-vdW-DF2 was 50% off, and misses). The worst was four times too high, in a perfect layer that left its fragments no free site, and 3 more layers gave no value. The 10 chances that a precursor reacts at a collision were 4.2 decades off, too high in 8, which misses, and is no better than guessing one value for all (rev-vdW-DF2 was 4.0 decades off, too high in 8, and misses). About half of those references are our estimates from the dose that saturates a face, whereas the calculation is for its best site. The 12 chances that H₂ or CH₄ reacts at a collision with a metal were 1.6 decades off, too high in 12, which passes (rev-vdW-DF2 was 1.0 decades off, too high in 10, and passes). The 43 full layers' densities were 27% off, which misses. On metals the outcome was right for 42 of 43 molecules that react on heating, and 18 of 27 that leave whole, which misses. Another 5 of its slowest cases hadn't ended. No rate was checked for a precursor of Mo, Ru or Hf, on a native oxide, or for any precursor on a layer. These are calculated steps on ideal slabs, and no forecast of whether or where a film grows, even where the methods agree. A rule that we built on such steps called 22 of 50 published cases of selective deposition rightly (44%), where always saying “no selectivity” gets 25."], "members": [{"member": "BuCCH [1-hexyne]", "note": "C₆H₉* + H* → BuCCH. The step C₆H₉* + H* → BuCCH uses up a cell's 2 remaining acidic H, so by itself it can take at most 2 of its 6 molecules, and only thins the layer. The layer is crowded, in that its weakest molecule gains 0.5 eV less than a lone one in r²SCAN+rVV10. Any one molecule's loss can relieve that, so a fast loss may only thin the layer.", "r²SCAN+rVV10": 0.72, "rev-vdW-DF2": 0.6, "HSE06-D3(BJ)": 0.8, "ωB97M-V": 0.95}, {"member": "BuNH₂ [butylamine]", "note": "C₄H₁₀N* + H* → BuNH₂. In r²SCAN+rVV10 its products lie 0.36 eV above that top, which can matter more to its rate.", "r²SCAN+rVV10": 0.71, "rev-vdW-DF2": 0.66, "optB88-vdW": 0.7, "HSE06-D3(BJ)": 0.7, "ωB97M-V": 0.82}, {"member": "CF₃COOH [trifluoroacetic acid]", "note": "C₂F₃O₂* + H* → CF₃COOH. The layer is crowded, in that its weakest molecule gains 0.7 eV less than a lone one in r²SCAN+rVV10. Any one molecule's loss can relieve that, so a fast loss may only thin the layer.", "r²SCAN+rVV10": 1.66, "rev-vdW-DF2": 1.47, "optB88-vdW": 1.49, "HSE06-D3(BJ)": 1.59, "ωB97M-V": 1.66}, {"member": "EtI [iodoethane]", "note": "C₂H₅* → C₂H₄ + H*.", "r²SCAN+rVV10": 2.03, "rev-vdW-DF2": 1.92, "optB88-vdW": 1.9, "HSE06-D3(BJ)": 2.23, "ωB97M-V": 2.29}, {"member": "EtOH [ethanol]", "note": "C₂H₅O* + H* → EtOH. In r²SCAN+rVV10 its products lie 0.57 eV above that top, which can matter more to its rate. The step C₂H₅O* + H* → EtOH uses up a cell's 1 remaining acidic H, so by itself it can take at most 1 of its 7 molecules, and only thins the layer.", "r²SCAN+rVV10": 0.56, "rev-vdW-DF2": 0.48, "optB88-vdW": 0.5, "HSE06-D3(BJ)": 0.57, "ωB97M-V": 0.62}, {"member": "FC₆H₄NH₂ [4-fluoroaniline]", "note": "FC₆H₄NH₂* → FC₆H₄NH₂. Its saddle is very loose, or another motion's. In r²SCAN+rVV10 its products lie 0.84 eV above that top, which can matter more to its rate.", "r²SCAN+rVV10": 0.43, "rev-vdW-DF2": 0.35, "optB88-vdW": 0.37, "HSE06-D3(BJ)": 0.41, "ωB97M-V": 0.46}, {"member": "HBpin [pinacolborane]", "note": "C₆H₁₂BO₃* + H* → C₆H₁₃BO₃. In r²SCAN+rVV10 its products lie 1.06 eV above that top, which can matter more to its rate. The layer is crowded, in that its weakest molecule gains 0.8 eV less than a lone one in r²SCAN+rVV10. Any one molecule's loss can relieve that, so a fast loss may only thin the layer.", "rev-vdW-DF2": 1.11, "optB88-vdW": 1.13, "HSE06-D3(BJ)": 1.19}, {"member": "HexSH [hexanethiol]", "note": "C₆H₁₃S* + H* → HexSH. In r²SCAN+rVV10 its products lie 0.92 eV above that top, which can matter more to its rate. The layer is crowded, in that its weakest molecule gains 0.8 eV less than a lone one in r²SCAN+rVV10. Any one molecule's loss can relieve that, so a fast loss may only thin the layer.", "r²SCAN+rVV10": 0.42, "rev-vdW-DF2": 0.36, "optB88-vdW": 0.37, "HSE06-D3(BJ)": 0.5, "ωB97M-V": 0.57}, {"member": "Hthd [2,2,6,6-tetramethyl-3,5-heptanedione (enol)]", "note": "C₁₁H₁₉O₂* + H* → Hthd. In r²SCAN+rVV10 its products lie 0.79 eV above that top, which can matter more to its rate.", "r²SCAN+rVV10": 1.27, "optB88-vdW": 1.2, "HSE06-D3(BJ)": 1.32, "ωB97M-V": 1.3}, {"member": "MeSO₃H [methanesulfonic acid]", "note": "CH₃O₃S* + H* → MeSO₃H. Its saddle is that of one stage of the reaction, and wasn't joined to the reactants and the product, so a higher one may lie on the way. In r²SCAN+rVV10 its products lie 1.06 eV above that top, which can matter more to its rate. The layer is crowded, in that its weakest molecule gains 0.9 eV less than a lone one in r²SCAN+rVV10. Any one molecule's loss can relieve that, so a fast loss may only thin the layer.", "r²SCAN+rVV10": 1.34, "optB88-vdW": 1.13, "HSE06-D3(BJ)": 1.3, "ωB97M-V": 1.39}, {"member": "OctPO₃H₂ [octylphosphonic acid]", "note": "OctPO₃H₂* → OctPO₃H₂. Its saddle is very loose, or another motion's. In r²SCAN+rVV10 its products lie 1.18 eV above that top, which can matter more to its rate. The layer is crowded, in that its weakest molecule gains 1.1 eV less than a lone one in r²SCAN+rVV10. Any one molecule's loss can relieve that, so a fast loss may only thin the layer.", "r²SCAN+rVV10": 1.59, "rev-vdW-DF2": 1.45, "optB88-vdW": 1.47, "HSE06-D3(BJ)": 1.54, "ωB97M-V": 1.64}, {"member": "OctSH [1-octanethiol]", "note": "C₈H₁₇S* + H* → OctSH. In r²SCAN+rVV10 its products lie 0.64 eV above that top, which can matter more to its rate. The layer is crowded, in that its weakest molecule gains 0.5 eV less than a lone one in r²SCAN+rVV10. Any one molecule's loss can relieve that, so a fast loss may only thin the layer.", "r²SCAN+rVV10": 0.6, "rev-vdW-DF2": 0.58, "HSE06-D3(BJ)": 0.64, "ωB97M-V": 0.73}, {"member": "PhCOOH [benzoic acid]", "note": "C₇H₅O₂* + H* → PhCOOH. In r²SCAN+rVV10 its products lie 0.94 eV above that top, which can matter more to its rate. The step C₇H₅O₂* + H* → PhCOOH uses up a cell's 2 remaining acidic H, so by itself it can take at most 2 of its 6 molecules, and only thins the layer. The layer is crowded, in that its weakest molecule gains 0.4 eV less than a lone one in r²SCAN+rVV10. Any one molecule's loss can relieve that, so a fast loss may only thin the layer.", "r²SCAN+rVV10": 0.89, "rev-vdW-DF2": 0.78, "optB88-vdW": 0.8, "HSE06-D3(BJ)": 0.87, "ωB97M-V": 1.0}, {"member": "PhPO₃H₂ [phenylphosphonic acid]", "note": "C₆H₆O₃P* + H* → C₆H₆ + HO₃P*. In r²SCAN+rVV10 its products lie 0.23 eV above that top, which can matter more to its rate. The layer is crowded, in that its weakest molecule gains 1.1 eV less than a lone one in r²SCAN+rVV10. Any one molecule's loss can relieve that, so a fast loss may only thin the layer.", "r²SCAN+rVV10": 2.53, "rev-vdW-DF2": 2.3, "optB88-vdW": 2.25, "HSE06-D3(BJ)": 2.77, "ωB97M-V": 2.71}, {"member": "PhSH [benzenethiol]", "note": "C₆H₅S* + H* → PhSH. In r²SCAN+rVV10 its products lie 0.92 eV above that top, which can matter more to its rate. The layer is crowded, in that its weakest molecule gains 0.7 eV less than a lone one in r²SCAN+rVV10. Any one molecule's loss can relieve that, so a fast loss may only thin the layer.", "r²SCAN+rVV10": 0.54, "rev-vdW-DF2": 0.46, "optB88-vdW": 0.5, "HSE06-D3(BJ)": 0.64, "ωB97M-V": 0.77}, {"member": "Si(nBu)(OH)₃ [butyltrihydroxysilane]", "note": "C₄H₁₁O₃Si* + H* → Si(nBu)(OH)₃. In r²SCAN+rVV10 its products lie 1.70 eV above that top, which can matter more to its rate. The layer is crowded, in that its weakest molecule gains 1.0 eV less than a lone one in r²SCAN+rVV10. Any one molecule's loss can relieve that, so a fast loss may only thin the layer.", "rev-vdW-DF2": 0.77, "optB88-vdW": 0.81, "HSE06-D3(BJ)": 0.87, "ωB97M-V": 0.96}, {"member": "Si(nPr)(OMe)₃ [trimethoxy(propyl)silane]", "note": "C₅H₁₃O₃Si* + H* → C₅H₁₄O₃Si. A stretch of its way has no located saddle, and a higher one may lie there. The layer is crowded, in that its weakest molecule gains 0.5 eV less than a lone one in r²SCAN+rVV10. Any one molecule's loss can relieve that, so a fast loss may only thin the layer.", "r²SCAN+rVV10": 1.17, "rev-vdW-DF2": 1.03, "HSE06-D3(BJ)": 1.13, "ωB97M-V": 1.3}, {"member": "Si(nPr)Cl₃ [trichloro(propyl)silane]", "note": "C₃H₇Cl₂OSi* + H* → C₃H₈Cl₂OSi. In r²SCAN+rVV10 its products lie 1.48 eV above that top, which can matter more to its rate. The layer is crowded, in that its weakest molecule gains 0.5 eV less than a lone one in r²SCAN+rVV10. Any one molecule's loss can relieve that, so a fast loss may only thin the layer.", "r²SCAN+rVV10": 1.13, "optB88-vdW": 1.09, "HSE06-D3(BJ)": 1.14}, {"member": "SiMe₂(C₂H₄CF₃)(NMe₂) [(dimethylamino)dimethyl(3,3,3-trifluoropropyl)silane]", "note": "C₅H₁₀F₃OSi* + H* → C₅H₁₁F₃OSi. In r²SCAN+rVV10 its products lie 1.62 eV above that top, which can matter more to its rate.", "r²SCAN+rVV10": 0.81, "rev-vdW-DF2": 0.7, "optB88-vdW": 0.76, "HSE06-D3(BJ)": 0.78, "ωB97M-V": 0.93}, {"member": "SiMe₂(NMe₂)₂ [bis(dimethylamino)dimethylsilane]", "note": "C₄H₁₂NOSi* + H* → C₄H₁₃NOSi. In r²SCAN+rVV10 its products lie 1.65 eV above that top, which can matter more to its rate.", "r²SCAN+rVV10": 1.0, "rev-vdW-DF2": 1.06, "HSE06-D3(BJ)": 1.04, "ωB97M-V": 0.95}, {"member": "SiMe₂(nBu)(NMe₂) [butyl(dimethylamino)dimethylsilane]", "note": "C₆H₁₅OSi* + H* → C₆H₁₆OSi. In r²SCAN+rVV10 its products lie 1.29 eV above that top, which can matter more to its rate. The layer is crowded, in that its weakest molecule gains 0.5 eV less than a lone one in r²SCAN+rVV10. Any one molecule's loss can relieve that, so a fast loss may only thin the layer.", "r²SCAN+rVV10": 0.45, "rev-vdW-DF2": 0.39, "optB88-vdW": 0.4, "HSE06-D3(BJ)": 0.47, "ωB97M-V": 0.52}, {"member": "SiMe₂(nOct)(NMe₂) [(dimethylamino)dimethyl(octyl)silane]", "note": "C₁₀H₂₃OSi* + H* → C₁₀H₂₄OSi. In r²SCAN+rVV10 its products lie 0.68 eV above that top, which can matter more to its rate. The layer is crowded, in that its weakest molecule gains 0.8 eV less than a lone one in r²SCAN+rVV10. Any one molecule's loss can relieve that, so a fast loss may only thin the layer.", "rev-vdW-DF2": 1.07, "HSE06-D3(BJ)": 1.17, "ωB97M-V": 1.24}, {"member": "SiMe₂Cl₂ [dichlorodimethylsilane]", "note": "C₂H₆ClOSi* + H* → C₂H₇ClOSi. Its saddle is very loose, or another motion's. In r²SCAN+rVV10 its products lie 0.79 eV above that top, which can matter more to its rate. The layer is crowded, in that its weakest molecule gains 0.7 eV less than a lone one in r²SCAN+rVV10. Any one molecule's loss can relieve that, so a fast loss may only thin the layer.", "r²SCAN+rVV10": 0.78, "rev-vdW-DF2": 0.6, "optB88-vdW": 0.58, "HSE06-D3(BJ)": 0.78, "ωB97M-V": 0.8}, {"member": "SiMe₃(NEt₂) [(diethylamino)trimethylsilane]", "note": "C₃H₉OSi* + H* → C₃H₁₀OSi. In r²SCAN+rVV10 its products lie 0.79 eV above that top, which can matter more to its rate. The layer is crowded, in that its weakest molecule gains 0.3 eV less than a lone one in r²SCAN+rVV10. Any one molecule's loss can relieve that, so a fast loss may only thin the layer.", "r²SCAN+rVV10": 1.25, "rev-vdW-DF2": 1.17, "optB88-vdW": 1.19, "HSE06-D3(BJ)": 1.25, "ωB97M-V": 1.29}, {"member": "SiMe₃(NHSiMe₃) [hexamethyldisilazane]", "note": "C₃H₉OSi* + H* → C₃H₁₀OSi. In r²SCAN+rVV10 its products lie 1.48 eV above that top, which can matter more to its rate.", "r²SCAN+rVV10": 0.8, "rev-vdW-DF2": 0.73, "optB88-vdW": 0.74, "HSE06-D3(BJ)": 0.8, "ωB97M-V": 0.88}, {"member": "SiMe₃(NMe₂) [(dimethylamino)trimethylsilane]", "note": "C₃H₉OSi* + H* → C₃H₁₀OSi. In r²SCAN+rVV10 its products lie 1.48 eV above that top, which can matter more to its rate.", "r²SCAN+rVV10": 0.8, "rev-vdW-DF2": 0.73, "optB88-vdW": 0.74, "HSE06-D3(BJ)": 0.8, "ωB97M-V": 0.88}, {"member": "SiMe₃(OMe) [methoxytrimethylsilane]", "note": "C₃H₉OSi* + H* → C₃H₁₀OSi. In r²SCAN+rVV10 its products lie 1.48 eV above that top, which can matter more to its rate.", "r²SCAN+rVV10": 0.8, "rev-vdW-DF2": 0.73, "optB88-vdW": 0.74, "HSE06-D3(BJ)": 0.79, "ωB97M-V": 0.88}, {"member": "SiMe₃Cl [chlorotrimethylsilane]", "note": "C₃H₉OSi* + H* → C₃H₁₀OSi. In r²SCAN+rVV10 its products lie 1.48 eV above that top, which can matter more to its rate.", "r²SCAN+rVV10": 0.8, "rev-vdW-DF2": 0.73, "optB88-vdW": 0.74, "HSE06-D3(BJ)": 0.8, "ωB97M-V": 0.88}, {"member": "SiPh(OMe)₃ [trimethoxy(phenyl)silane]", "note": "C₈H₁₁O₃Si* + H* → C₈H₁₂O₃Si. Its top has no imaginary vibration among the atoms that were moved, so it's very flat, or needs more of the face to move. In r²SCAN+rVV10 its products lie 0.97 eV above that top, which can matter more to its rate. The layer is crowded, in that its weakest molecule gains 0.6 eV less than a lone one in r²SCAN+rVV10. Any one molecule's loss can relieve that, so a fast loss may only thin the layer.", "r²SCAN+rVV10": 1.23, "optB88-vdW": 1.14, "HSE06-D3(BJ)": 1.13, "ωB97M-V": 1.26}, {"member": "aniline", "note": "C₆H₆N* + H* → aniline. A stretch of its way has no located saddle, and a higher one may lie there. Its top has no imaginary vibration among the atoms that were moved, so it's very flat, or needs more of the face to move. In r²SCAN+rVV10 its products lie 0.44 eV above that top, which can matter more to its rate. The layer is crowded, in that its weakest molecule gains 0.5 eV less than a lone one in r²SCAN+rVV10. Any one molecule's loss can relieve that, so a fast loss may only thin the layer.", "r²SCAN+rVV10": 0.67, "rev-vdW-DF2": 0.63, "optB88-vdW": 0.62, "HSE06-D3(BJ)": 0.66, "ωB97M-V": 0.67}, {"member": "benzotriazole", "note": "C₆H₄N₃* + H* → benzotriazole. In r²SCAN+rVV10 its products lie 0.76 eV above that top, which can matter more to its rate. The layer is crowded, in that its weakest molecule gains 0.4 eV less than a lone one in r²SCAN+rVV10. Any one molecule's loss can relieve that, so a fast loss may only thin the layer.", "r²SCAN+rVV10": 0.4, "rev-vdW-DF2": 0.34, "optB88-vdW": 0.36, "HSE06-D3(BJ)": 0.39, "ωB97M-V": 0.53}, {"member": "ethanedithiol [1,2-ethanedithiol]", "note": "C₂H₅S₂* + H* → ethanedithiol. In r²SCAN+rVV10 its products lie 0.99 eV above that top, which can matter more to its rate. The layer is crowded, in that its weakest molecule gains 0.5 eV less than a lone one in r²SCAN+rVV10. Any one molecule's loss can relieve that, so a fast loss may only thin the layer.", "rev-vdW-DF2": 0.75, "optB88-vdW": 0.75, "HSE06-D3(BJ)": 0.94, "ωB97M-V": 0.93}, {"member": "hexyne [3-hexyne]", "note": "C₆H₁₁O* + H* → C₆H₁₂O. In r²SCAN+rVV10 its products lie 1.10 eV above that top, which can matter more to its rate. The C₆H₁₂O that leaves is the enol. The ketone wasn't searched, and may leave sooner.", "rev-vdW-DF2": 0.58, "HSE06-D3(BJ)": 0.67, "ωB97M-V": 0.64}, {"member": "iPrOH [isopropanol]", "note": "C₃H₇O* + H* → iPrOH. In r²SCAN+rVV10 its products lie 0.65 eV above that top, which can matter more to its rate. The step C₃H₇O* + H* → iPrOH uses up a cell's 2 remaining acidic H, so by itself it can take at most 2 of its 6 molecules, and only thins the layer. The layer is crowded, in that its weakest molecule gains 0.6 eV less than a lone one in r²SCAN+rVV10. Any one molecule's loss can relieve that, so a fast loss may only thin the layer.", "r²SCAN+rVV10": 0.54, "rev-vdW-DF2": 0.46, "optB88-vdW": 0.47, "HSE06-D3(BJ)": 0.57, "ωB97M-V": 0.63}, {"member": "imidazole", "note": "imidazole* → imidazole. The path rises to its products with no saddle. Another reaction is quicker, but mostly turns back (C₃H₃N₂* + H* → imidazole). The layer is crowded, in that its weakest molecule gains 0.5 eV less than a lone one in r²SCAN+rVV10. Any one molecule's loss can relieve that, so a fast loss may only thin the layer."}, {"member": "nPrCOOH [butanoic acid]", "note": "C₄H₇O₂* + H* → nPrCOOH. In r²SCAN+rVV10 its products lie 1.19 eV above that top, which can matter more to its rate. The step C₄H₇O₂* + H* → nPrCOOH uses up a cell's 2 remaining acidic H, so by itself it can take at most 2 of its 6 molecules, and only thins the layer. The step C₄H₇O₂* + H* → C₃H₈ + CO₂* uses up a cell's 2 remaining acidic H, so by itself it can take at most 2 of its 6 molecules, and only thins the layer. The layer is crowded, in that its weakest molecule gains 0.7 eV less than a lone one in r²SCAN+rVV10. Any one molecule's loss can relieve that, so a fast loss may only thin the layer. ", "r²SCAN+rVV10": 1.41, "rev-vdW-DF2": 1.3, "optB88-vdW": 1.3, "HSE06-D3(BJ)": 1.47, "ωB97M-V": 1.47}, {"member": "pyrrole", "note": "C₄H₄N* + H* → pyrrole. In r²SCAN+rVV10 its products lie 0.46 eV above that top, which can matter more to its rate. The layer is crowded, in that its weakest molecule gains 0.3 eV less than a lone one in r²SCAN+rVV10. Any one molecule's loss can relieve that, so a fast loss may only thin the layer.", "r²SCAN+rVV10": 0.59, "rev-vdW-DF2": 0.48, "optB88-vdW": 0.53, "HSE06-D3(BJ)": 0.59, "ωB97M-V": 0.72}, {"member": "toluidine [p-toluidine]", "note": "C₇H₈N* + H* → toluidine. In r²SCAN+rVV10 its products lie 0.88 eV above that top, which can matter more to its rate.", "r²SCAN+rVV10": 0.66, "rev-vdW-DF2": 0.6, "optB88-vdW": 0.64, "HSE06-D3(BJ)": 0.67, "ωB97M-V": 0.76}, {"member": "triazole [1,2,4-triazole]", "note": "C₂H₂N₃* + H* → triazole. In r²SCAN+rVV10 its products lie 0.77 eV above that top, which can matter more to its rate. The layer is crowded, in that its weakest molecule gains 0.3 eV less than a lone one in r²SCAN+rVV10. Any one molecule's loss can relieve that, so a fast loss may only thin the layer.", "rev-vdW-DF2": 1.07, "optB88-vdW": 1.11, "HSE06-D3(BJ)": 1.13, "ωB97M-V": 1.42}]}, {"quantity": "the fastest reaction's effective free-energy barrier G at 250 °C, in eV, such that its rate for a site is (kT/h) exp(−G/kT)"}]}